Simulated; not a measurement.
{"formula": "ErCo3Ga2", "space_group": "P6/mmm", "property": "magnetic ground state among collinear orders", "method": {"name": "r²SCAN", "program": "our DFT code", "known_error": "On metals of V to Ni other than oxides and halides in our tests, it told rightly whether a magnet has a net moment or is an antiferromagnet in 82 of 96, made strong magnets' net moments 14% too large on average, and gave moments to 13 of 22 that have no magnetic order. Its competing phases and elements may have used any of our builds. Put on one zero, their energies agreed within 0.13 meV per atom in nine of ten, but about one magnetic run in fifty ended in another state."}, "notes": ["The moments are spins alone, and a site's is that within a sphere whose radius is about 0.4 of its atom's shortest bond.", "A label such as Er1 counts that element's sites, in the structure's order.", "Er is calculated as trivalent, with its 4f electrons held in the core, so their moment and levels are left out. Its PAW file is pslibrary's, regenerated with an added f projector that was set by agreement with VASP.", "r²SCAN puts the magnetic metals Cr, Fe and Co too low in energy beside many of their compounds, so one that has been made can seem unstable, most of all where that element is among its competing phases.", "Plain r²SCAN's moments in the antiferromagnetic metals that we tested were about right where the measured ones are large, but 1 to 2 μB too high where those are about 2 μB or less. Plain r²SCAN also gives moments, small or large, to many metals that have no magnetic order."], "caution": "Some of these results are doubtful; see the notes after them.", "values": {"magnetic_order_without_4f_moments": "antiferromagnetic", "kind_of_order_is_decided_in_this_method": true, "net_moment_without_4f_moments_μB_per_formula_unit": 0.0, "site_moments_without_4f_moments_μB": {"Er1": [0.15, -0.15], "Co1": [1.85, -1.85], "Co2": [1.2, -1.2]}, "list_of_orders": [{"order": "the ground state's order (spins opposed in none of the Co1–Co2 pairs at 2.39 Å, none of the Co2–Co2 pairs at 2.80 Å and all of the Co1–Co1 pairs at 3.98 Å)", "energy_meV_per_magnetic_atom": -14.8}, {"order": "parallel spins", "energy_meV_per_magnetic_atom": 0}, {"order": "spins opposed in 1/3 of the Co1–Co2 pairs at 2.39 Å, 2/3 of the Co2–Co2 pairs at 2.80 Å and all of the Co1–Co1 pairs at 3.98 Å", "energy_meV_per_magnetic_atom": 30}]}, "structure": {"cell": {"a": 8.722, "c": 3.975}, "sites": [["Er", "1a", 0, 0, 0], ["Er", "2d", "1/3", "2/3", 0.5], ["Co", "3f", 0.5, 0, 0], ["Co", "6l", 0.1852, 0.3704, 0], ["Ga", "6k", 0.3078, 0, 0.5]], "relaxed_in": "r²SCAN", "starting_structure": "a calculated one from the Materials Project"}, "ground_state": {"method": "r²SCAN", "program": "our DFT code", "energy_above_hull_meV_per_atom": 34}, "notes_on_the_results": {"notes": ["By their coarse meshes of k-points, the list's energies can be several meV off.", "Another structure of this formula, one built by analogy with a form of TbCo₃Ga₂, in space group P-62m, lies 16 meV per atom below the crystal.", "Spins are parallel out to 3.88 Å, and opposed in all of the Co1–Co1 pairs at 3.98 Å and in all of the Co2–Co2 pairs at 3.98 Å. The spins form alternating (001) layers, 4.0 Å apart.", "This is the lowest state found from 41 collinear starts. The list's distances and energies, per Co, are from rougher runs with fewer k-points, on the structure relaxed from parallel spins. With the full k-points, and relaxed only where that promised a gain, this state lies 13.9 meV per Co below parallel spins. Relaxing this order promised next to no gain, so its structure is the one to which the parallel start relaxed. The list leaves out further states, from +30 up."]}}